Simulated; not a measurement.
{"material": "amorphous SiO₂/largely crystalline HfO₂ with an oxide layer of 50% Ca and 50% Nb, at 3.6×10¹⁴ cations/cm²", "family": "thinner and thicker dipole layers between amorphous silica and largely crystalline hafnia", "design": {"dopant": "Ca", "codopant": "Nb", "share": 50, "cations": 4}, "added_cations_1e14_per_cm2": {"Ca": 1.81, "Nb": 1.81}, "method": "Learned potentials made this structure. NEP89 quenched the two films, and PET-MAD relaxed them, and then, with every mass set to 25 u, melted the middle of the stack at 5000 K, held it at 3200 K for 4.5 ps, cooled it to 1400 K in 9 ps and then to 100 K, and relaxed it. r²SCAN at 500 eV (PAW, Γ point, dipole correction) then relaxed it for up to 12 steps, towards 0.12 eV/Å. Atoms tagged 0 stayed where the potentials put them, and those tagged 2 moved as one body. The undoped stacks' and crystalline oxides' values were calculated beforehand in the DFT code, with the same PAW files. A threshold shift is the vacuum step of a blank, which is the same stack with a layer of HfO₂, less this stack's. The blank's layer has as many cations as this one. What HSE06 adds to the blank is taken from a blank with eight. No cell was tested for whether bonds still join the silica to the hafnia.", "check_against_measurements": "At this dose the method failed its check. With La, Al and Y, mean shifts from the blank were 0.165 V off, where predicting no shift gives 0.166, though the three came out in the measured order. From the stack with no layer, which wasn't the check's zero, they were 0.05 V off. The measured values were interpolated or scaled from other doses, and the other elements and quantities are unchecked at this one. No measured shift was compared for Ca. No measured shift was compared for Nb.", "limits": "There is no silicon channel, gate metal or fixed charge, and the layer was put at the interface by hand. The potentials have no explicit long-range electrostatics. PET-MAD's energies favour large dipoles more than r²SCAN's do, so it probably exaggerates differences between layers. The slab's free faces can set its gap. The melt's height is fixed by an assumed volume for each oxide, which the added thickness mostly repeats.", "note": "This is one small glass. Its step scatters from glass to glass by 0.6 to 1.2 V, depending on the layer, so only the mean of many is a prediction. A state's shares are as the DFT code divides it among the atoms, and another division would give other shares.", "zero_of_the_shifts": "The blank only adds HfO₂ to HfO₂, which should shift nothing, yet its vacuum step lies 0.21 ± 0.05 V from that of the stack with no layer, for an unknown cause. So the zero of these shifts is unsure by about that much, and those from the blank were mostly more negative than the measured ones.", "threshold_shift_of_all_cells_V": {"mean": -0.224, "standard_error": 0.067, "cells": 128, "mean_from_the_stack_with_no_layer": -0.011}, "r2SCAN": {"vacuum_step_hafnia_less_silica_eV": -0.787, "slab_gap_eV": 3.988, "highest_filled_state_shares": {"O": 0.93, "Si": 0.05, "Hf": 0.0, "Ca": 0.02, "Nb": 0.0}, "lowest_empty_state_shares": {"O": 0.42, "Si": 0.0, "Hf": 0.19, "Ca": 0.02, "Nb": 0.37}, "threshold_shift_V": -0.601, "largest_force_left_eV_per_angstrom": 0.098, "dopants": {"Ca": {"effective_coordination_number": 4.22, "oxygen_bond_angstrom": 2.333, "share_of_its_oxygens_on_Si": 0.4, "share_of_its_oxygens_on_Hf": 0.4}, "Nb": {"effective_coordination_number": 3.98, "oxygen_bond_angstrom": 1.871, "share_of_its_oxygens_on_Si": 0.11, "share_of_its_oxygens_on_Hf": 0.67}}, "Si_O_Si_bridges": 47, "oxygens_on_one_Si": 2, "O_O_bonds": 0}, "structure_from_the_learned_potentials": {"cell_angstrom": [10.5, 10.5, 28.0], "elements": "O O Si O Si O O O O O Si Si O O O O O O O Si O O Si O O O O O Si O O O O Si O Si O Si O O Si O O O Si O O O Si O Si Si Si Si Si O O O O O O O O O Si Si Si Si O Si O Si O O O Hf O O O O O O O Hf Hf O O O O O Hf Hf O O O O O O Hf Hf O O Hf O Hf O O Hf Hf O Hf Hf O O Hf O Hf O O Hf O O O O O O Hf O Hf O O Hf O O O Hf O Hf Hf O O Hf Hf O O Ca O Nb Nb O Ca O O O O", "tags": "11101100100001111100010011001010101110101001101101000000001100000111111121221212111222211121221111211111122112211222122221212222112211121122211211111111111", "positions_angstrom": [[2.093, 3.562, 11.782], [10.202, 4.663, 9.578], [1.991, 0.533, 9.615], [2.556, 7.418, 8.772], [1.168, 2.24, 11.873], [10.158, 9.737, 14.358], [2.048, 0.667, 7.945], [3.734, 3.728, 6.011], [1.343, 9.578, 9.912], [0.396, 8.59, 7.727], [4.088, 7.032, 8.422], [5.14, 9.681, 6.893], [4.251, 5.845, 7.334], [1.988, 1.204, 12.754], [3.338, 9.625, 13.079], [8.399, 4.258, 12.395], [0.14, 7.334, 9.887], [0.654, 5.716, 11.767], [7.866, 5.01, 7.622], [4.957, 4.532, 6.696], [5.914, 10.472, 8.094], [8.274, 0.012, 9.246], [1.022, 4.642, 8.585], [4.654, 8.32, 7.632], [6.444, 1.439, 10.522], [6.698, 8.846, 10.355], [7.579, 8.41, 7.923], [7.849, 2.363, 8.362], [8.733, 2.65, 12.228], [9.134, 9.117, 5.851], [10.271, 2.536, 12.718], [1.551, 3.405, 7.673], [7.173, 4.22, 9.998], [1.189, 8.236, 9.076], [6.307, 10.218, 12.555], [10.084, 6.005, 10.521], [5.262, 7.817, 12.168], [7.139, 3.821, 8.442], [3.387, 5.906, 11.841], [9.204, 5.132, 5.479], [2.131, 5.065, 11.287], [6.347, 9.361, 5.817], [3.873, 10.435, 6.22], [2.194, 5.027, 9.651], [6.578, 8.751, 11.996], [7.524, 7.031, 5.736], [6.049, 5.468, 11.876], [1.046, 1.686, 10.317], [2.306, 0.413, 6.361], [3.326, 0.483, 10.559], [7.704, 5.474, 6.074], [7.001, 9.549, 8.917], [0.225, 5.644, 5.867], [2.143, 3.384, 6.131], [7.676, 8.526, 6.298], [5.615, 3.677, 7.913], [6.231, 4.824, 5.667], [2.024, 1.841, 5.628], [4.864, 6.639, 9.786], [8.911, 2.134, 10.723], [0.423, 7.21, 5.411], [0.58, 5.734, 7.461], [1.295, 9.807, 5.696], [1.266, 4.502, 5.302], [0.193, 8.676, 6.136], [4.848, 6.474, 11.409], [7.485, 5.082, 11.3], [7.862, 1.484, 9.707], [8.554, 6.269, 10.971], [6.152, 1.244, 12.124], [4.626, 1.569, 12.488], [3.378, 0.469, 12.262], [9.22, 6.883, 20.863], [3.949, 2.97, 18.576], [7.47, 9.636, 22.636], [5.723, 8.347, 22.257], [3.915, 0.238, 18.978], [2.225, 4.363, 20.673], [3.952, 8.205, 18.785], [3.974, 1.953, 22.695], [9.395, 0.159, 17.114], [5.861, 5.407, 17.12], [9.276, 2.681, 16.944], [9.227, 3.105, 22.261], [0.472, 0.519, 21.162], [5.728, 4.355, 20.676], [0.476, 1.953, 22.69], [7.457, 0.266, 18.934], [0.318, 8.258, 18.296], [0.428, 2.914, 18.937], [9.221, 8.348, 22.255], [9.206, 9.418, 18.625], [3.968, 9.638, 22.631], [7.472, 7.196, 22.683], [5.892, 2.63, 16.99], [2.191, 0.272, 16.955], [3.932, 5.491, 18.959], [7.549, 8.222, 18.691], [7.472, 5.764, 21.157], [7.511, 1.415, 17.182], [9.218, 5.624, 17.001], [0.53, 0.218, 19.066], [5.646, 9.341, 18.512], [8.407, 8.059, 16.056], [2.285, 9.37, 18.458], [3.969, 7.198, 22.683], [3.972, 4.393, 22.628], [2.149, 4.086, 18.645], [0.44, 1.522, 17.459], [0.468, 9.639, 22.627], [3.971, 5.766, 21.157], [7.395, 6.735, 17.333], [7.542, 5.504, 19.03], [7.476, 1.951, 22.698], [3.973, 0.519, 21.169], [0.474, 4.394, 22.624], [4.05, 6.668, 17.239], [5.726, 9.606, 20.678], [2.223, 6.886, 20.859], [5.727, 3.102, 22.263], [2.225, 1.634, 20.874], [5.673, 7.893, 16.975], [5.722, 6.88, 20.866], [0.502, 6.99, 15.102], [2.22, 9.609, 20.673], [9.224, 4.358, 20.673], [2.225, 3.105, 22.259], [5.725, 1.63, 20.881], [4.065, 1.541, 17.115], [7.562, 2.962, 18.778], [9.223, 1.634, 20.877], [7.474, 0.517, 21.17], [0.492, 5.485, 18.986], [5.591, 0.172, 17.033], [2.405, 7.96, 16.833], [2.221, 8.35, 22.252], [3.894, 5.635, 15.371], [5.806, 4.002, 18.539], [0.471, 5.768, 21.151], [7.477, 4.392, 22.631], [9.216, 9.609, 20.676], [9.225, 4.137, 18.518], [0.581, 6.698, 17.018], [0.473, 7.198, 22.679], [3.835, 2.53, 15.316], [10.175, 5.367, 13.943], [7.794, 8.339, 13.013], [2.832, 4.101, 15.443], [8.448, 9.342, 14.672], [1.472, 4.214, 14.294], [1.828, 8.952, 14.621], [7.632, 0.373, 15.288], [2.134, 5.341, 17.036], [7.407, 1.998, 12.886], [1.942, 2.875, 16.922]]}, "structure_after_r2SCAN": {"cell_angstrom": [10.5, 10.5, 28.0], "elements": "O O Si O Si O O O O O Si Si O O O O O O O Si O O Si O O O O O Si O O O O Si O Si O Si O O Si O O O Si O O O Si O Si Si Si Si Si O O O O O O O O O Si Si Si Si O Si O Si O O O Hf O O O O O O O Hf Hf O O O O O Hf Hf O O O O O O Hf Hf O O Hf O Hf O O Hf Hf O Hf Hf O O Hf O Hf O O Hf O O O O O O Hf O Hf O O Hf O O O Hf O Hf Hf O O Hf Hf O O Ca O Nb Nb O Ca O O O O", "tags": "11101100100001111100010011001010101110101001101101000000001100000111111121221212111222211121221111211111122112211222122221212222112211121122211211111111111", "positions_angstrom": [[2.136, 3.497, 11.598], [10.214, 4.637, 9.578], [1.966, 0.526, 9.585], [2.556, 7.418, 8.772], [1.193, 2.207, 11.824], [10.593, 9.356, 13.818], [2.048, 0.667, 7.945], [3.734, 3.728, 6.011], [1.354, 9.567, 9.918], [0.396, 8.59, 7.727], [4.088, 7.032, 8.422], [5.14, 9.681, 6.893], [4.251, 5.845, 7.334], [2.047, 1.185, 12.688], [3.494, 9.605, 12.834], [8.441, 4.232, 12.374], [0.173, 7.308, 9.902], [0.683, 5.638, 11.758], [7.866, 5.01, 7.622], [4.957, 4.532, 6.696], [5.914, 10.472, 8.094], [8.299, -0.011, 9.225], [1.022, 4.642, 8.585], [4.654, 8.32, 7.632], [6.487, 1.395, 10.485], [6.656, 8.842, 10.324], [7.579, 8.41, 7.923], [7.849, 2.363, 8.362], [8.755, 2.626, 12.2], [9.134, 9.117, 5.851], [10.308, 2.539, 12.698], [1.551, 3.405, 7.673], [7.187, 4.196, 9.998], [1.189, 8.236, 9.076], [6.293, 10.199, 12.53], [10.104, 5.98, 10.535], [5.335, 7.754, 12.191], [7.139, 3.821, 8.442], [3.407, 5.876, 11.825], [9.204, 5.132, 5.479], [2.158, 5.038, 11.24], [6.347, 9.361, 5.817], [3.873, 10.435, 6.22], [2.212, 5.063, 9.607], [6.598, 8.746, 11.961], [7.524, 7.031, 5.736], [6.063, 5.408, 11.866], [0.988, 1.631, 10.294], [2.306, 0.413, 6.361], [3.341, 0.541, 10.438], [7.704, 5.474, 6.074], [7.001, 9.549, 8.917], [0.225, 5.644, 5.867], [2.143, 3.384, 6.131], [7.676, 8.526, 6.298], [5.615, 3.677, 7.913], [6.231, 4.824, 5.667], [2.024, 1.841, 5.628], [4.872, 6.634, 9.784], [8.946, 2.111, 10.703], [0.423, 7.21, 5.411], [0.58, 5.734, 7.461], [1.295, 9.807, 5.696], [1.266, 4.502, 5.302], [0.193, 8.676, 6.136], [4.881, 6.436, 11.406], [7.511, 5.061, 11.296], [7.898, 1.463, 9.685], [8.566, 6.243, 10.94], [6.18, 1.222, 12.08], [4.65, 1.609, 12.332], [3.433, 0.496, 12.12], [9.794, 6.455, 20.404], [4.523, 2.545, 18.139], [8.044, 9.208, 22.178], [6.297, 7.919, 21.798], [4.462, -0.18, 18.511], [2.799, 3.935, 20.214], [4.531, 7.788, 18.344], [4.548, 1.525, 22.237], [9.961, -0.297, 16.603], [6.444, 4.992, 16.642], [9.848, 2.276, 16.486], [9.8, 2.676, 21.802], [1.046, 0.091, 20.704], [6.302, 3.927, 20.218], [1.05, 1.525, 22.231], [8.046, -0.153, 18.478], [0.878, 7.84, 17.909], [0.981, 2.481, 18.479], [9.795, 7.92, 21.797], [9.752, 9.0, 18.162], [4.542, 9.209, 22.172], [8.046, 6.768, 22.225], [6.443, 2.226, 16.558], [2.713, -0.202, 16.467], [4.547, 5.06, 18.508], [8.11, 7.79, 18.281], [8.046, 5.336, 20.698], [8.065, 1.05, 16.763], [9.784, 5.184, 16.485], [1.08, -0.193, 18.597], [6.217, 8.921, 18.067], [8.918, 7.726, 15.683], [2.853, 8.953, 18.026], [4.543, 6.77, 22.224], [4.546, 3.965, 22.17], [2.72, 3.613, 18.216], [1.002, 1.086, 16.992], [1.042, 9.21, 22.169], [4.544, 5.338, 20.698], [7.962, 6.336, 16.894], [8.123, 5.086, 18.564], [8.05, 1.523, 22.239], [4.547, 0.091, 20.71], [1.048, 3.966, 22.166], [4.64, 6.248, 16.798], [6.3, 9.178, 20.22], [2.797, 6.458, 20.4], [6.3, 2.673, 21.805], [2.799, 1.205, 20.416], [6.247, 7.481, 16.541], [6.296, 6.452, 20.408], [0.98, 6.647, 14.794], [2.794, 9.181, 20.214], [9.798, 3.93, 20.215], [2.799, 2.677, 21.8], [6.299, 1.202, 20.423], [4.631, 1.132, 16.664], [8.133, 2.555, 18.328], [9.797, 1.206, 20.418], [8.048, 0.088, 20.711], [1.043, 5.048, 18.525], [6.165, -0.242, 16.592], [2.96, 7.513, 16.448], [2.795, 7.922, 21.794], [4.415, 5.252, 14.914], [6.367, 3.609, 18.088], [1.045, 5.34, 20.692], [8.051, 3.964, 22.173], [9.79, 9.181, 20.218], [9.796, 3.716, 18.059], [1.207, 6.29, 16.666], [1.047, 6.77, 22.22], [4.389, 2.157, 14.913], [10.422, 4.922, 14.02], [7.918, 8.326, 12.818], [3.355, 3.718, 15.035], [8.925, 9.094, 14.355], [1.848, 3.858, 14.089], [2.217, 8.639, 14.355], [8.196, 0.209, 14.836], [2.744, 4.897, 16.645], [7.418, 1.993, 12.841], [2.531, 2.408, 16.51]]}, "run_times": ["melt and quench of 2 cells with the learned potential PET-MAD, 64 runs (155 atoms): 2,238 to 5,243 s each on 4 vCPUs (AMD EPYC, Intel Xeon).", "r²SCAN relaxation, 128 runs (155 atoms): 98 to 640 s each on 16 vCPUs (AMD EPYC, Intel Xeon).", "HSE06 single point, 4 runs (155 atoms): 400 to 647 s each on 16 vCPUs (AMD EPYC)."]}